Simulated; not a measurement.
{"formula": "Co2RhPd", "space_group": "P4/mmm", "property": "plasma frequency and Fermi velocity", "method": {"name": "r²SCAN", "program": "The DFT code and BoltzTraP2 26.3.1", "known_error": "In our tests on 28 metals, its plasma frequencies missed the measured ones by 13% in the median and were mostly too high, most of all in the magnets Fe and FeSn, at 1.7 and 2.6 times the measured."}, "notes": ["BoltzTraP2 interpolated the bands from 355 irreducible k-points. The sums over the Fermi surface are at 300 K, without spin–orbit coupling. The plasma frequency is Drude's, unscreened. All electrons are taken to have one mean free path λ, which isn't calculated. Correlations that make electrons heavier are left out.", "These are the figures of the magnetic order that is given, and can change much with that order.", "The remaining notes are on the crystal's structure and ground state.", "r²SCAN puts the magnetic metals Cr, Fe and Co too low in energy beside many of their compounds, so one that has been made can seem unstable, most of all where that element is among its competing phases.", "r²SCAN can give a metal moments that are too large, or that the real one lacks, and can choose the wrong order."], "caution": "The crystal's structure or ground state is in some doubt; see the notes after the results.", "values": {"plasma_frequency_eV": 6.61, "rms_fermi_velocity_1e5_m_per_s": 5.46, "resistivity_times_mean_free_path_1e-16_ohm_m2": 7.49, "lowest_plasma_frequency_eV": 6.12, "highest_plasma_frequency_eV": 6.84, "resistivity_times_mean_free_path_along_best_axis_1e-16_ohm_m2": 6.46, "resistivity_times_mean_free_path_along_worst_axis_1e-16_ohm_m2": 11.0, "spin_polarisation_of_current_percent": 38}, "structure": {"cell": {"a": 2.685, "c": 7.217}, "sites": [["Co", "2g", 0, 0, 0.2437], ["Rh", "1c", 0.5, 0.5, 0], ["Pd", "1d", 0.5, 0.5, 0.5]], "relaxed_in": "r²SCAN", "starting_structure": "a calculated one from the Alexandria database"}, "ground_state": {"method": "r²SCAN", "program": "dft", "energy_above_hull_meV_per_atom": 49, "magnetic_order": "ferromagnetic"}, "notes_on_the_results": {"notes": ["The plasma frequency is 6.84 eV in the ab plane and 6.12 along c, with a root mean square of 6.61.", "The resistivity times λ is 6.46 × 10⁻¹⁶ Ω m² in the ab plane and 11.0 along c, with a harmonic mean of 7.49.", "The mean plasma frequency is 5.50 eV for the majority spin and 3.67 eV for the minority spin, which add in squares. In these sums the two spins have 0.15 and 0.58 states per eV and atom, with root-mean-square velocities of 10.1 and 3.39 × 10⁵ m/s. With one relaxation time, the current's spin polarisation is 38%, in favour of the majority spin.", "The remaining notes are on the crystal's structure and ground state.", "The ground state leaves out spin–orbit coupling, which is strong on Rh, and can change or remove the moments, and with them the order and any gap."]}, "run_times": {"this_property": ["r²SCAN single point with band energies (4 atoms, 3,888 k-points, bands at 140 k-points, spin-polarised): 25 s on 4 vCPUs (AMD EPYC).", "r²SCAN single point with band energies, 2 runs (4 atoms, 3,888 k-points, spin-polarised): 16 s (bands at 355 k-points) and 18 s (bands at 320 k-points) on 16 vCPUs (Intel Xeon).", "BoltzTraP2, band interpolation and Boltzmann transport, 2 runs (4 atoms, 15 bands): 30 s (355 irreducible k-points) and 34 s (140 irreducible k-points) on 4 vCPUs (Intel Xeon).", "Together these used 15 vCPU-minutes."]}}